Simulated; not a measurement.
{"formula": "LaPd3Ga2", "space_group": "P6/mmm", "property": "plasma frequency and Fermi velocity", "method": {"name": "r²SCAN", "program": "The DFT code and BoltzTraP2 26.3.1", "known_error": "In our tests on 28 metals, its plasma frequencies missed the measured ones by 13% in the median and were mostly too high, most of all in the magnets Fe and FeSn, at 1.7 and 2.6 times the measured."}, "notes": ["BoltzTraP2 interpolated the bands from 360 irreducible k-points. The sums over the Fermi surface are at 300 K, without spin–orbit coupling. The plasma frequency is Drude's, unscreened. All electrons are taken to have one mean free path λ, which isn't calculated. Correlations that make electrons heavier are left out."], "values": {"plasma_frequency_eV": 5.14, "rms_fermi_velocity_1e5_m_per_s": 6.31, "resistivity_times_mean_free_path_1e-16_ohm_m2": 12.8, "lowest_plasma_frequency_eV": 3.66, "highest_plasma_frequency_eV": 7.25, "resistivity_times_mean_free_path_along_best_axis_1e-16_ohm_m2": 7.37, "resistivity_times_mean_free_path_along_worst_axis_1e-16_ohm_m2": 20.1}, "structure": {"cell": {"a": 5.629, "c": 3.999}, "sites": [["La", "1a", 0, 0, 0], ["Pd", "3g", 0.5, 0, 0.5], ["Ga", "2c", "1/3", "2/3", 0]], "relaxed_in": "r²SCAN", "starting_structure": "a calculated one from the Alexandria database"}, "ground_state": {"method": "r²SCAN", "program": "dft", "energy_above_hull_meV_per_atom": 9, "magnetic_order": "none"}, "notes_on_the_results": {"notes": ["The plasma frequency is 3.66 eV in the ab plane and 7.25 along c, with a root mean square of 5.14. On their own k-mesh, these sums have 0.46 states per eV and atom at the Fermi level.", "The resistivity times λ is 20.1 × 10⁻¹⁶ Ω m² in the ab plane and 7.37 along c, with a harmonic mean of 12.8."]}, "run_times": {"this_property": ["r²SCAN single point with band energies, 4 runs (6 atoms, 490 k-points): from 11 s (bands at 70 k-points) to 31 s (bands at 320 k-points) on 4 vCPUs (AMD EPYC), summing to 81 s.", "r²SCAN single point with band energies (6 atoms, 490 k-points, bands at 360 k-points): 7 s on 16 vCPUs (AMD EPYC).", "BoltzTraP2, band interpolation and Boltzmann transport, 3 runs (6 atoms, 5 bands): from 10 s (70 irreducible k-points) to 11 s (360 irreducible k-points) on 4 vCPUs (AMD EPYC), summing to 31 s.", "Together these used 9.3 vCPU-minutes."]}}